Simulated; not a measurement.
{"formula": "C3H3CsN2O3S", "space_group": "P2_1/c", "property": "refractive index and optical absorption", "method": {"name": "r²SCAN+rVV10 by independent particles, moved to HSE06's gap, without excitons, local fields, phonons or spin–orbit coupling", "program": "dft", "known_error": "In our tests on 54 crystals with direct gaps over 1.2 eV, it missed the refractive index measured below the gap by 3% on average, while Abbe numbers were about a quarter too high, and absorption near the edge was often only half the measured."}, "notes": ["The remaining notes are on the crystal's structure and ground state.", "The gap in r²SCAN+rVV10 is typically 20 to 30% too narrow, by our tests."], "structure": {"cell": {"a": 8.794, "b": 7.986, "c": 9.612, "beta": 91.48}, "sites": [["Cs", "4e", 0.0913, 0.1723, 0.1931], ["C", "4e", 0.4035, 0.7412, 0.5744], ["C", "4e", 0.445, 0.6133, 0.665], ["C", "4e", 0.4602, 0.2118, 0.4887], ["O", "4e", 0.1158, 0.6832, 0.5718], ["O", "4e", 0.2024, 0.5453, 0.1549], ["O", "4e", 0.2121, 0.6111, 0.9081], ["N", "4e", 0.3438, 0.1963, 0.9412], ["N", "4e", 0.4052, 0.0903, 0.849], ["H", "4e", 0.3354, 0.0122, 0.7918], ["H", "4e", 0.3798, 0.5446, 0.7393], ["H", "4e", 0.4417, 0.1165, 0.5657], ["S", "4e", 0.22, 0.6774, 0.0492]], "relaxed_in": "r²SCAN+rVV10", "starting_structure": "a measured one from the Crystallography Open Database"}, "values": {"refractive_index_at_long_wavelengths": 1.67, "electronic_permittivity": 2.78, "refractive_index_at_589_nm": 1.69, "refractive_index_at_589_nm_by_polarisation": {"nearly perpendicular to the ab plane": 1.65, "along b": 1.67, "at 10° from a": 1.75}, "birefringence_at_long_wavelengths": 0.087, "birefringence_at_589_nm": 0.095, "abbe_number": 46, "onset_of_direct_absorption_at_1_per_μm_eV": 6.0, "onset_above_band_gap_eV": 0.08, "onset_of_direct_absorption_at_10_per_μm_eV": 6.36, "direct_absorption_at_589_nm_per_μm": 0, "efficiency_of_an_ideal_solar_cell_0.5_μm_thick_by_direct_absorption_percent": 0.0}, "ground_state": {"method": "r²SCAN+rVV10", "program": "dft", "energy_above_hull_meV_per_atom": 215, "magnetic_order": "none"}, "notes_on_the_results": {"notes": ["Every transition is moved up by 0.97 eV, which makes the least direct gap 5.94 eV, as in HSE06. That is also its band gap, to within 0.02 eV.", "The transition across r²SCAN+rVV10's least direct gap, at Γ, is forbidden or nearly so: its Kane energy 2|p|²/m is under 0.01 eV. The first transition at that point whose mean Kane energy is 1 eV or more lies 0.59 eV higher.", "Some polarisation reaches 1 per μm at 5.97 eV, and at 6.10 eV all of them do, a spread of 0.13 eV. The first polarisation lies nearly perpendicular to the ab plane and the last at 3° from a, 90° apart.", "Up to 13 eV, the mean ε₂, smoothed by 0.1 eV, has peaks of 2.6 at 6.5 eV, 4.3 at 7.1 eV and 2.4 at 12.2 eV.", "The onsets share the error of HSE06's gap. In our tests on crystals other than halides to which it gave 4 to 6 eV, HSE06 missed 14 measured band gaps by 0.4 eV on average, nearly always too narrow, and 28 edges of absorption by as much, either way."]}, "run_times": {"this_property": ["HSE06 single point with band energies (52 atoms, 8 k-points, bands at 5 k-points): 62 s on 16 vCPUs (AMD EPYC).", "r²SCAN+rVV10 single point with independent-particle optics, 2 runs (52 atoms, 36 k-points): 34 s (1 k-point for the optics, 94 empty bands) and 8.5 min (148 empty bands, k·p interpolation between the k-points) on 16 vCPUs (AMD EPYC).", "Together these used 2.7 vCPU-hours."]}}